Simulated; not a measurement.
{"property": "capture of carriers at a defect's level", "host": "bixbyite In₂O₃", "formula": "In2O3", "space_group": "Ia-3", "defect": "W on a site of In next to a vacancy of In", "symbol": "W_In–v_In", "level": "(+3/+2)", "lies_on": "site 2 of In's 2 kinds (6 O at a mean 2.19 Å in the crystal) and site 2 of In's 2 kinds (6 O at a mean 2.19 Å in the crystal)", "series": ["Capture at the levels of W_In–v_In in bixbyite In₂O₃", "Capture at the (+3/+2) level of W_In in bixbyite In₂O₃, alone and with a neighbouring defect", "Capture at the (+3/+2) level of v_In in bixbyite In₂O₃, alone and with a neighbouring defect"], "method": "Every value is calculated by DFT, and not measured, in our plane-wave PAW DFT code. Each is under its method's name: the screened hybrid HSE06; DD-r²SCAN, which is r²SCAN with a share of 1/ε∞ = 0.232 of unscreened exact exchange; the middle-range hybrid HISS; or plain r²SCAN, whose gap is too narrow. The cell has 160 sites, on r²SCAN's lattice, with one mean-value k-point and smooth cutoffs centred on 510 eV (HSE06 and HISS) and 540 eV (DD-r²SCAN and r²SCAN). Each charge's start came from a search of many sites, shapes and spins in r²SCAN and HSE06, on an earlier build. HSE06 relaxed those starts. To find two states that a downhill path joins, one charge's structure is then given the other charge and relaxed. Each method relaxed both states at those spins, and followed each along the line through the minima, with closed shells kept unpolarised. Lower electronic states were searched for at both minima's structures, and not at the other points. The points take a looser SCF tolerance than the default, which moved a test's energy by under 0.2 meV. Where the carrier leaves its orbital on the defect, the difference of the two curves is extended as a straight line. Levels have Kumagai and Oba's correction (Phys. Rev. B 89, 195205), and count from that method's own band edges. The ions beyond the cell are added, as a second vibration that a point charge displaces, to the relaxation energies, Huang–Rhys factors, light, barriers and cross-sections. Cross-sections follow Alkauskas, Yan and Van de Walle (Phys. Rev. B 90, 075202), on each method's anharmonic curves. All take HSE06's electron–phonon coupling with the bands within 26 meV of the edge, uncorrected for the cell's charge, and a point charge's Sommerfeld factor at HSE06's harmonic mean mass. That analysis is by our own code. There is no spin–orbit coupling, dispersion term, vibrational entropy or narrowing of the gap by vibrations.", "lab_check": {"result": "This kind missed most of the marks that were set before it was compared with measurements. Only its levels passed. The figures are HSE06's, mostly for Si, Ge and GaN, and no gate oxide or silicon nitride was checked.", "levels": "Passed in HSE06 and DD-r²SCAN, and missed in the other two. 55 of 57 were found, and missed by 0.13 eV on average (10% of the gap), and by up to 0.67. DD-r²SCAN's missed by 0.13, HISS's by 0.18 and r²SCAN's by 0.28. Differences within a host missed by 0.14 eV, which is 90% of their mean size, though those over 0.2 eV had the right sign in 93% of pairs. The only three in oxides (Ga₂O₃ and ZnO) were all about 0.4 eV too shallow (34 to 71% of their depth). HSE06's gaps of GaN and AlN are 8% too narrow, and the other hybrids' 5 to 16% too wide. Oxides' gaps may be further off.", "relaxation_energies": "Missed. 20 were too large by 0.17 eV on average (53% of the measured mean), as an offset and not a factor, and the other hybrids' were larger still. In GaN about 0.07 eV of that comes from how the measured ones are defined. Changes within a host were good to 28%, and those over 0.1 eV had the right sign in 96% of pairs. Ten phonon energies were 37% too low, largely as they leave out the ions beyond the cell.", "light": "Missed. All 16 energies were too low, by 0.45 eV on average (17%; DD-r²SCAN's missed by 12% and HISS's by 11%) and by up to 1.3 in ZnO, though changes over 0.2 eV within a host all had the right sign. Ten widths in GaN were within 11% on average, but their order was unreliable.", "cross_sections": "Missed badly. 30 of 44 got a value. The 16 that release under three times their relaxation energy were off by a median factor of 10, and by up to 10⁵. The other 14 were off by a median factor of about 6,000, and by up to 10¹⁰ or more, nearly all too low, as were all 7 at attractive centres.", "barriers": "Missed. The cross-sections' own had a value for only 11, which missed by 0.02 eV on average, or as much as their size. Of the 16 classical barriers on the curves, 8 were under 0.1 eV, and the rest were 0.12 to 2.3 eV. So a high barrier or a small cross-section here doesn't show that the real capture is slow."}, "known_error": "A random sample, of 69 levels of 25 defects, was repeated in HSE06 in a cell about twice as large, at one k-point. In gaps over 2 eV the levels moved by 0.3% of the gap on average, the relaxation energies by 1.5% of their mean and the barriers by 5% of theirs. In narrower gaps those were 1.3%, 7% and 27%, the last mostly in a few cases. Cross-sections typically moved under twofold, but at worst by over 10⁵ (in Ge). By the later, fuller set of those repeats, about one in nine distances between the minima, and one in seven Huang–Rhys factors, moved by 10% or more. Searching 26 crossings in all coordinates changed their barriers by about 20% of their mean, and lowered 5 by over 0.1 eV. In a small cell, VASP's HSE06 repeated 172 sums of the two relaxation energies to 0.3% of their mean in the wider gaps, and to 0.5% in the narrower. In one more it ended in another electronic state, and was 55% higher. A barrier that rests on an extended curve is rough. Searching 61 defects again, with three times the random moves, found a lower state at 7 of their 183 stable charges (4%).", "definitions": "Q is the mass-weighted distance along the straight line from the higher charge's minimum (x = 0) to the lower's (x = 1). A charge's relaxation energy is its energy at the other's structure above its own minimum. Its phonon energy is from the cell's curvature along Q about that minimum, and its Huang–Rhys factor counts the phonons in its relaxation. A barrier on the curves is the least classical energy at which the two states meet, with the carrier at its band's edge. Tunnelling or a crossing off the line can make a real activation energy far lower, and a repulsive centre's field adds to it. Marcus's is (released − λ)²/4λ, for the mean relaxation energy λ, where the two are within twofold. A capture is inverted if it releases more than the final charge's relaxation energy. Light's energies are vertical ones, between the level and that band's edge. They're given where they lie in the gap and both charges keep the carrier on the defect, and don't show that it glows. A width is at half height, for a Gaussian. It takes one vibration along the line for all those in the cell, and so is narrower than they would give wherever soft and stiff ones both take part. A cross-section is for direct capture by many phonons alone, into one final structure, and is the coefficient over √(3kT/m), with the density-of-states mass. It leaves out capture through excited or hydrogen-like states, other vibrations, Auger capture and light, so a real one can be far larger. The carrier is taken to be in its band, though many oxides trap holes by themselves. A host's atom between the sites, with an empty site beside it, has sometimes just swung aside by about 1 Å, with its bonds whole. A small v is a vacancy.", "notes_with_values_in_HSE06_unless_they_name_another_method": ["In this host HSE06 traps a hole with no defect, about 0.12 eV from its band's edge. So a defect binds one only by as much as its level is deeper than that.", "Some of these results are doubtful; see the notes after them."], "band_gap_eV": {"HSE06": 2.6, "DD-r²SCAN": 3.52, "HISS": 3.55, "r²SCAN": 1.67}, "level_above_valence_band_eV": {"HSE06": 1.42, "DD-r²SCAN": 1.88, "HISS": 1.91, "r²SCAN": 0.58}, "distance_between_the_minima_u½Å": {"HSE06": 3.49, "DD-r²SCAN": 3.45, "HISS": 3.48, "r²SCAN": 3.41}, "longest_move_of_an_atom_Å": {"HSE06": 0.14, "DD-r²SCAN": 0.14, "HISS": 0.14, "r²SCAN": 0.13}, "part_of_each_relaxation_energy_from_ions_beyond_the_cell_eV": 0.22, "states": [{"charge": 3, "net_spin_μB": 1, "structure_in_HSE06": "One W lies on a 6-fold site of In, with 6 O at 1.80 to 2.18 Å. A 6-fold site of In is empty, 3.29 Å from the W. Of the host's other atoms, these have drawn together: O–O from 2.96 to 1.30 Å. Of the host's other atoms, these have drawn apart: In–O from 2.23 to 3.13 Å and O–In from 2.23 to 3.20 Å.", "relaxation_is_a_rough_one_from_an_extended_curve_in": "r²SCAN", "relaxation_energy_eV": {"HSE06": 1.43, "DD-r²SCAN": 1.5, "HISS": 1.61, "r²SCAN": 1.08}, "phonon_energy_meV": {"HSE06": 31, "DD-r²SCAN": 32, "HISS": 33, "r²SCAN": 29}, "Huang_Rhys_factor": {"HSE06": 42.0, "DD-r²SCAN": 43.0, "HISS": 46.0, "r²SCAN": 33.0}}, {"charge": 2, "net_spin_μB": 0, "structure_in_HSE06": "One W lies on a 6-fold site of In, with 6 O at 1.80 to 2.18 Å. A 6-fold site of In is empty, 3.31 Å from the W. Of the host's other atoms, these have drawn together: O–O from 2.96 to 1.47 Å. Of the host's other atoms, these have drawn apart: In–O from 2.23 to 3.05 Å and O–In from 2.23 to 3.13 Å.", "relaxation_energy_eV": {"HSE06": 1.45, "DD-r²SCAN": 1.53, "HISS": 1.6, "r²SCAN": 1.21}, "phonon_energy_meV": {"HSE06": 30, "DD-r²SCAN": 31, "HISS": 31, "r²SCAN": 28}, "Huang_Rhys_factor": {"HSE06": 45.0, "DD-r²SCAN": 46.0, "HISS": 47.0, "r²SCAN": 38.0}}], "electron_capture": {"reaction": "W_In–v_In(+3) + e⁻ → W_In–v_In(+2)", "centre": "attractive", "energy_released_eV": {"HSE06": 1.19, "DD-r²SCAN": 1.64, "HISS": 1.63, "r²SCAN": 1.09}, "barrier_rests_on_an_extended_curve_in": "DD-r²SCAN", "barrier_on_the_curves_eV": {"HSE06": 0.01, "DD-r²SCAN": 0.0, "HISS": 0.0, "r²SCAN": 0.0}, "Marcus's_barrier_eV": {"HSE06": 0.01, "DD-r²SCAN": 0.0, "HISS": 0.0, "r²SCAN": 0.0}, "emitted_light_eV": {"DD-r²SCAN": 0.12}, "absorbed_light_that_frees_the_carrier_eV": {"DD-r²SCAN": 3.15, "HISS": 3.24}, "doubts_on_the_cross_section": "The coupling along the line is very weak, as it is where symmetry forbids it, so other vibrations, or a band just past the edge, may carry the capture. An attractive centre often captures much faster through its hydrogen-like states.", "direct_multiphonon_cross_section_at_300_K_cm²": {"HSE06": 1e-15, "DD-r²SCAN": 1.6e-15, "HISS": 1.7e-15, "r²SCAN": 1.8e-15}, "its_range_among_the_hybrids_in_decades": 0.2, "in_HSE06": {"coupling_eV_per_u½Å": 0.0024, "coupling_taken_at": "W_In–v_In(+2)", "Sommerfeld_factor_at_300_K": 22.0, "coefficient_at_300_K_cm³_per_s": 2.5e-08, "cross_section_cm²": {"150 K": 2.1e-15, "450 K": 6.4e-16}, "its_activation_energy_near_300_K_eV": -0.03}}, "hole_capture": {"reaction": "W_In–v_In(+2) + h⁺ → W_In–v_In(+3)", "centre": "repulsive", "energy_released_eV": {"HSE06": 1.42, "DD-r²SCAN": 1.88, "HISS": 1.91, "r²SCAN": 0.58}, "barrier_rests_on_an_extended_curve_in": "DD-r²SCAN and r²SCAN", "barrier_on_the_curves_eV": {"HSE06": 0.0, "DD-r²SCAN": 0.03, "HISS": 0.02, "r²SCAN": 0.07}, "Marcus's_barrier_eV": {"HSE06": 0.0, "DD-r²SCAN": 0.02, "HISS": 0.01, "r²SCAN": 0.07}, "emitted_light_eV": {"DD-r²SCAN": 0.37, "HISS": 0.31}, "absorbed_light_that_frees_the_carrier_eV": {"DD-r²SCAN": 3.4, "HISS": 3.52}, "doubts_on_the_cross_section": "A point charge overstates the repulsion of so heavy or weakly screened a carrier.", "direct_multiphonon_cross_section_at_300_K_cm²": {"HSE06": "under 1e-24", "DD-r²SCAN": "under 1e-24", "HISS": "under 1e-24", "r²SCAN": "under 1e-24"}, "in_HSE06": {"coupling_eV_per_u½Å": 0.0061, "coupling_taken_at": "W_In–v_In(+3)", "Sommerfeld_factor_at_300_K": 2.3e-10}}, "agreement_between_methods": {"the_level_lies": {"in the gap's upper half": "HSE06, DD-r²SCAN and HISS", "in the gap's lower half": "r²SCAN"}, "the_lower_barrier_on_the_curves_is": {"neither, within 0.05 eV or both too high": "HSE06, DD-r²SCAN and HISS", "the electron's": "r²SCAN"}, "the_electron's_capture_is": {"not inverted": "HSE06 and r²SCAN", "inverted": "DD-r²SCAN and HISS"}, "the_hole's_capture_is": {"not inverted": "HSE06 and r²SCAN", "inverted": "DD-r²SCAN and HISS"}, "range_of_λ_among_the_hybrids_as_percent_of_its_mean": 11}, "atoms_in_HSE06": {"orbital_that_takes_the_carrier": "By Löwdin's projections at x = 0.5 and one k-point, which can make like atoms differ, it has 45% on O3 (mostly p) and 42% on O4 (mostly p), and 2% on the half of the atoms that is furthest from the defect.", "bonds_and_near_distances_that_change_most_Å_from_+3_to_+2": ["O3–In3 2.537 → 2.323", "In1–O3 2.484 → 2.273", "In4–O4 2.492 → 2.296", "O4–In2 2.470 → 2.274", "O9–O4 3.986 → 4.162", "O3–O4 1.299 → 1.465", "O1–O3 3.965 → 4.116", "O3–O10 3.588 → 3.717", "In3–O11 2.165 → 2.241"], "shortest_distances_between_a_vacancy's_neighbours_Å": ["O–O 1.30 → 1.47 (2.96 in the perfect crystal)", "O–O 2.78 → 2.79 (2.81 in the perfect crystal)", "O–O 3.05 → 3.08 (2.81 in the perfect crystal)", "O–O 3.14 → 3.16 (2.83 in the perfect crystal)", "O–O 3.27 → 3.29 (2.83 in the perfect crystal)", "O–O 3.26 → 3.38 (2.81 in the perfect crystal)"], "columns": "atom | place at x = 0, in Å from the defect's middle | move to x = 1, in Å | moments at x = 0 and 1, in μB | Bader charges likewise", "nearest_atoms": ["W1 | -1.05 1.25 0.16 | -0.03 0.01 0.01 | 0.00 0.00 | 3.20 3.20", "O1 | -0.14 0.52 -1.21 | -0.06 -0.01 0.00 | 0.00 0.00 | -1.14 -1.14", "O2 | -2.31 -0.04 0.56 | -0.03 0.01 0.01 | 0.00 0.00 | -1.20 -1.21", "O3 | 2.82 -1.66 0.29 | 0.08 -0.05 0.07 | 0.48 0.00 | -0.38 -0.70", "O4 | 2.82 -0.78 -0.67 | 0.08 0.05 -0.07 | 0.45 0.00 | -0.41 -0.71", "O5 | -0.05 0.39 1.57 | -0.03 0.01 0.00 | 0.00 0.00 | -1.22 -1.22", "O6 | 0.06 2.73 0.76 | -0.01 0.00 -0.01 | 0.00 0.00 | -1.26 -1.26", "O7 | -1.98 2.34 -1.18 | -0.02 0.01 0.01 | 0.00 0.00 | -1.28 -1.28", "O8 | -2.45 2.40 1.38 | -0.01 0.01 0.00 | 0.00 0.00 | -1.30 -1.31", "O9 | -0.14 -2.72 1.16 | -0.07 -0.02 0.01 | 0.01 0.00 | -1.26 -1.26", "O10 | 0.15 -2.67 -1.88 | -0.04 -0.02 -0.01 | 0.00 0.00 | -1.26 -1.27", "In1 | 4.00 -1.18 2.42 | -0.04 0.01 -0.12 | 0.00 0.00 | 1.97 1.97", "In2 | 4.02 -1.32 -2.75 | -0.04 0.00 0.11 | 0.00 0.00 | 1.97 1.98", "In3 | 4.03 -3.87 0.07 | -0.06 0.13 0.03 | 0.00 0.00 | 1.97 1.97", "In4 | 4.04 1.38 -0.40 | -0.05 -0.12 -0.03 | 0.00 0.00 | 1.97 1.97", "O11 | 5.31 -5.38 0.96 | -0.02 0.03 -0.01 | 0.00 0.00 | -1.31 -1.31"]}, "curves_in_HSE06": {"columns": "x | Q in u½Å | the cell's energy in eV above its own minimum, of W_In–v_In(+3) | of W_In–v_In(+2). Brackets mark a point that the curve leaves out, as one charge's electrons are changing their state there or before it, and a dash one that wasn't obtained.", "points": ["-1.24 | -4.34 | 2.507 | –", "-0.94 | -3.29 | 1.424 | (3.509)", "-0.64 | -2.23 | 0.620 | (2.708)", "-0.33 | -1.14 | 0.154 | (1.968)", "0.00 | 0.00 | 0.000 | 1.226", "0.25 | 0.87 | 0.083 | 0.699", "0.50 | 1.75 | 0.322 | 0.312", "0.75 | 2.62 | 0.702 | 0.079", "1.00 | 3.49 | 1.203 | 0.000", "1.33 | 4.66 | (1.924) | 0.145", "1.68 | 5.86 | – | 0.610", "2.02 | 7.05 | – | 1.413", "2.36 | 8.25 | – | 2.616"]}, "host_crystal": {"primitive_cell_Å": ["5.0785 5.0785 5.0785", "5.0785 -5.0785 -5.0785", "-5.0785 5.0785 -5.0785"], "supercell_matrix": [[-1, 1, 0], [-1, -1, -2], [-1, -2, -1]], "nearest_image_Å": 14.4, "means_over_directions_in_r²SCAN": {"optical_permittivity": 4.31, "static_permittivity": 10.5, "mean_longitudinal_optical_phonon_meV": 70}, "masses_of_one_band_and_valley_in_HSE06": {"electron": {"density_of_states": 0.22, "harmonic_mean": 0.22}, "hole": {"density_of_states": 5.0, "harmonic_mean": 4.4}}}, "notes_on_the_results": {"notes_with_values_in_HSE06_unless_they_name_another_method": ["W_In–v_In(+2) is never the lowest charge (a negative U), by at least 0.19 eV: +3 and 0 are equal at 1.22 eV from the valence band's edge, though their lowest states and its own aren't all on one kind of site.", "At the other charge's structure W_In–v_In(+2) has a lower electronic state than the one whose values are given: by 0.10 eV in HSE06 (net spin 0 μB) and 0.08 eV in r²SCAN (net spin 0.6 μB)."]}, "run_times": ["HSE06 relaxation and search for lower electronic states in our DFT code, 3 runs (159 atoms): 23 to 34 s each on one H100.", "HSE06 in our DFT code: both charges' relaxations, the points of both curves, and the searches for lower electronic states (159 atoms): 234 s on one H100.", "HSE06 relaxation of the perfect supercell, and band edges in the primitive cell, in our DFT code (160 atoms): 18 s on one H200.", "HSE06 electron–phonon couplings with the band edges in our DFT code (159 atoms): 246 s on one H100.", "DD-r²SCAN in our DFT code: both charges' relaxations, the points of both curves, and the searches for lower electronic states (159 atoms): 255 s on one H100.", "DD-r²SCAN relaxation of the perfect supercell, and band edges in the primitive cell, in our DFT code (160 atoms): 17 s on one H100.", "HISS in our DFT code: both charges' relaxations, the points of both curves, and the searches for lower electronic states (159 atoms): 322 s on one H100.", "HISS relaxation of the perfect supercell, and band edges in the primitive cell, in our DFT code (160 atoms): 38 s on one H200.", "r²SCAN in our DFT code: both charges' relaxations, the points of both curves, and the searches for lower electronic states (159 atoms): 1,402 s on 32 vCPUs (AMD EPYC 9755).", "r²SCAN relaxation of the perfect supercell, and band edges in the primitive cell, in our DFT code (160 atoms): 28 s on 32 vCPUs (AMD EPYC)."]}